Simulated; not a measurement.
{"formula": "Ba2InSi", "space_group": "Amm2", "property": "relaxed structure and formation energy", "method": {"name": "r²SCAN", "program": "dft", "known_error": "On alloys and other crystals with few anions or none in our tests, it missed measured formation enthalpies by 0.05 eV per atom and volumes by 1.5% on average. Its competing phases and elements may have used any of our builds. Put on one zero, their energies agreed within 0.13 meV per atom in nine of ten, but about one magnetic run in fifty ended in another state."}, "notes": ["A learned potential took the relaxation's first steps, and DFT finished it. No distortion of lower symmetry was looked for, except any that an order of spins or orbitals brings, so the crystal may be unstable against one.", "The hull is built from a list of measured and predicted phases of these elements, in the same method. Most of those were relaxed by a learned potential and then loosely by DFT, which in a few left the potential's cell as it was.", "The states at the Fermi level are averaged over about 0.1 eV.", "A label such as Ba1 counts that element's sites, in the structure's order.", "The formation energy is relative to bcc Ba, tetragonal In and diamond Si.", "Our list of phases has no other structure of this formula, so none was compared."], "caution": "Some of these results are doubtful; see the notes after them.", "structure": {"cell": {"a": 4.524, "b": 5.124, "c": 12.709}, "sites": [["Ba", "2a", 0, 0, 0], ["Ba", "2b", 0.5, 0, 0.2793], ["In", "2a", 0, 0, 0.6983], ["Si", "2b", 0.5, 0, 0.5714]], "relaxed_in": "r²SCAN", "before_relaxation": {"source": "a calculated one from the Alexandria database", "space_group": "Amm2", "cell": {"a": 4.555, "b": 5.095, "c": 12.815}, "sites": [["Ba", "2a", 0, 0, 0], ["Ba", "2b", 0.5, 0, 0.2821], ["In", "2a", 0, 0, 0.6977], ["Si", "2b", 0.5, 0, 0.5719]]}}, "values": {"formation_energy_eV_per_atom": -0.512, "energy_above_hull_meV_per_atom": 43, "cohesive_energy_eV_per_atom": 3.3, "band_gap_eV": 0.0, "states_at_fermi_level_per_eV_per_atom": 0.48, "unenhanced_sommerfeld_coefficient_mJ_per_K2_per_mol_of_atoms": 1.13, "density_g_per_cm3": 4.71, "volume_Å3_per_atom": 36.83, "magnetic_order": "ferromagnetic", "kind_of_order_is_decided_in_this_method": false, "net_moment_μB_per_formula_unit": 0.54, "dimensions_of_bonding": 3, "is_polar": true, "nearest_neighbours_Å": {"In–Si": 2.78, "Ba–Si": 3.54, "Ba–In": 3.57}, "neighbours": {"Ba1": "4 Si at 3.54 Å, 3 In (2 at 3.59 and 1 at 3.83 Å) and 8 Ba (2 at 4.21, 4 at 4.42 and 2 at 4.52 Å)", "Ba2": "4 In at 3.57 Å, 3 Si (2 at 3.68 and 1 at 3.71 Å) and 8 Ba (2 at 4.21, 4 at 4.42 and 2 at 4.52 Å)", "In": "2 Si at 2.78 Å (109° apart) and 7 Ba (4 at 3.57, 2 at 3.59 and 1 at 3.83 Å)", "Si": "2 In at 2.78 Å (109° apart) and 7 Ba (4 at 3.54, 2 at 3.68 and 1 at 3.71 Å)"}, "lowest_mixture_of_other_formulas": [{"formula": "BaIn", "space_group": "Cmcm", "share_of_atoms": 0.5, "formation_energy_eV_per_atom": -0.579, "structure_is_from": "the Materials Project"}, {"formula": "BaSi", "space_group": "Cmcm", "share_of_atoms": 0.5, "formation_energy_eV_per_atom": -0.531, "structure_is_from": "the Materials Project"}], "energy_above_that_mixture_meV_per_atom": 43}, "notes_on_the_results": {"notes": ["The magnetic order is undecided, since no order with opposed spins was tried. DFT often gives a metal weak moments that the real one lacks, so this one's may not be real."]}, "run_times": {"relaxation_and_ground_state": ["The learned potential PET-MAD, first guess at the structure, which DFT may not use (4 atoms): 11 s on 4 vCPUs (AMD EPYC).", "r²SCAN single point, 4 runs (4 atoms): from 7 s (200 k-points, light settings) to 12 s (200 k-points, spin-polarised, light settings) on 4 vCPUs (AMD EPYC), summing to 37 s.", "r²SCAN relaxation, 3 runs (4 atoms): from 15 s (270 k-points, spin-polarised, 6 steps) to 25 s (1,440 k-points, 5 steps) on 16 vCPUs (AMD EPYC), summing to 63 s.", "r²SCAN relaxation (4 atoms, 240 k-points, 7 steps): 21 s on 4 vCPUs (AMD EPYC).", "r²SCAN single point with band energies (4 atoms, 1,440 k-points, bands at 250 k-points, spin-polarised): 24 s on 16 vCPUs (AMD EPYC).", "Together these used 28 vCPU-minutes."]}}